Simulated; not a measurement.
{"material": "amorphous SiO₂/largely crystalline HfO₂ with an oxide layer of 75% Lu and 25% Ba", "family": "dipole layers between amorphous silica and largely crystalline hafnia", "design": {"dopant": "Lu", "codopant": "Ba", "share": 25}, "added_cations_1e14_per_cm2": {"Ba": 1.81, "Lu": 5.44}, "method": "Learned potentials made this structure. NEP89 quenched the two films, and PET-MAD relaxed them, and then, with every mass set to 25 u, melted the middle of the stack at 5000 K, held it at 3200 K for 4.5 ps, cooled it to 1400 K in 9 ps and then to 100 K, and relaxed it. r²SCAN at 500 eV (PAW, Γ point, dipole correction) then relaxed it for up to 12 steps, towards 0.12 eV/Å. Atoms tagged 0 stayed where the potentials put them, and those tagged 2 moved as one body. The undoped stacks' and crystalline oxides' values were calculated beforehand in the DFT code, with the same PAW files. A threshold shift is the vacuum step of a blank, which is the same stack with a layer of HfO₂, less this stack's.", "check_against_measurements": "This method missed its check: for six elements, differences between mean shifts were 0.32 V off, where 0.25 was allowed and predicting no change gives 0.44. That supports a large change's direction, and not its size. The other quantities are unchecked. No measured shift was compared for Ba. No measured shift was compared for Lu.", "limits": "There is no silicon channel, gate metal or fixed charge, and the layer was put at the interface by hand. The potentials have no explicit long-range electrostatics. PET-MAD's energies favour large dipoles more than r²SCAN's do, so it probably exaggerates differences between layers. The slab's free faces can set its gap. The melt's height is fixed by an assumed volume for each oxide, which the added thickness mostly repeats.", "note": "This is one small glass. Its step scatters from glass to glass by 0.6 to 1.2 V, depending on the layer, so only the mean of many is a prediction. A state's shares are as the DFT code divides it among the atoms, and another division would give other shares.", "zero_of_the_shifts": "The blank only adds HfO₂ to HfO₂, which should shift nothing, yet its vacuum step lies 0.26 ± 0.05 V from that of the stack with no layer, for an unknown cause. So the zero of these shifts is unsure by about that much, and those from the blank were mostly more negative than the measured ones.", "threshold_shift_of_all_cells_V": {"mean": -0.548, "standard_error": 0.073, "cells": 128, "mean_from_the_stack_with_no_layer": -0.284}, "r2SCAN": {"vacuum_step_hafnia_less_silica_eV": -0.943, "slab_gap_eV": 4.028, "highest_filled_state_shares": {"O": 0.96, "Si": 0.0, "Hf": 0.04, "Lu": 0.0, "Ba": 0.0}, "lowest_empty_state_shares": {"O": 0.45, "Si": 0.0, "Hf": 0.55, "Lu": 0.01, "Ba": 0.0}, "threshold_shift_V": -0.747, "largest_force_left_eV_per_angstrom": 0.09, "dopants": {"Ba": {"effective_coordination_number": 6.93, "oxygen_bond_angstrom": 2.824, "share_of_its_oxygens_on_Si": 0.38, "share_of_its_oxygens_on_Hf": 0.62}, "Lu": {"effective_coordination_number": 5.01, "oxygen_bond_angstrom": 2.186, "share_of_its_oxygens_on_Si": 0.35, "share_of_its_oxygens_on_Hf": 0.7}}, "Si_O_Si_bridges": 43, "oxygens_on_one_Si": 10, "O_O_bonds": 0}, "structure_from_the_learned_potentials": {"cell_angstrom": [10.5, 10.5, 29.0], "elements": "O O O O O O O O O Si O O Si Si O Si Si Si O O O O O O O Si O O O O O Si O O O O O O O O O O Si Si Si O Si O O O Si O O O Si Si O O Si Si Si O Si O Si Si O O Si O Si Si O Hf O O O O O O O Hf Hf O O O Hf Hf O Hf O O O Hf Hf O Hf O O O Hf O O O O O O Hf O O O O Hf O O Hf O Hf Hf O O O O Hf O Hf O O O O O Hf O Hf Hf O Hf Hf O Hf O Hf O O O O O Lu Lu Lu Lu O O O Lu Lu Ba O O O O Ba O", "tags": "1001000100101011101011011101100011011110001100100000001011101111101100002221211212211121211222111111121212112122211111221221121112222212212221221111111111111111111", "positions_angstrom": [[7.005, 0.74, 15.238], [7.977, 2.748, 6.795], [0.426, 9.484, 7.377], [2.879, 8.856, 12.484], [2.584, 2.646, 5.668], [4.185, 0.449, 6.129], [9.515, 9.741, 5.191], [1.586, 5.542, 9.8], [2.039, 4.202, 7.694], [7.746, 1.691, 7.991], [10.356, 0.226, 11.951], [6.371, 1.012, 7.534], [2.276, 1.162, 9.477], [0.568, 9.525, 5.751], [6.091, 4.13, 13.521], [5.466, 5.654, 9.492], [1.173, 6.241, 11.173], [9.56, 9.828, 8.165], [5.211, 9.932, 10.542], [1.297, 8.131, 5.254], [8.476, 6.287, 10.003], [2.072, 10.185, 10.133], [8.597, 4.931, 5.554], [9.004, 8.219, 11.873], [7.559, 2.24, 9.46], [5.642, 0.188, 15.875], [0.085, 3.268, 6.166], [7.621, 6.012, 12.471], [5.431, 5.181, 11.058], [8.351, 9.051, 7.41], [9.152, 0.88, 7.995], [5.559, 10.349, 6.787], [3.922, 0.887, 12.496], [10.208, 5.804, 11.778], [2.138, 6.81, 7.429], [0.993, 1.96, 10.2], [9.78, 9.375, 9.676], [8.953, 2.329, 11.538], [2.116, 5.767, 12.402], [9.245, 4.48, 8.137], [2.243, 1.184, 7.82], [7.773, 6.522, 7.505], [8.791, 6.616, 11.545], [2.444, 8.83, 10.912], [9.147, 3.828, 6.629], [1.614, 5.299, 5.371], [4.733, 0.921, 11.14], [8.038, 7.598, 5.168], [1.598, 0.23, 5.418], [6.657, 4.666, 8.764], [1.607, 3.85, 6.175], [4.051, 5.562, 8.687], [10.165, 6.702, 6.534], [6.602, 9.758, 5.647], [7.619, 1.6, 10.925], [1.216, 6.734, 6.094], [0.622, 2.831, 12.754], [3.53, 8.104, 9.935], [5.0, 8.679, 9.494], [2.69, 1.112, 6.25], [6.051, 5.398, 12.559], [1.149, 7.835, 10.929], [9.313, 9.668, 11.18], [5.864, 7.274, 9.544], [0.068, 1.903, 11.565], [8.066, 5.465, 8.685], [6.114, 1.77, 11.47], [7.93, 0.004, 11.078], [8.619, 6.443, 6.132], [5.19, 9.317, 8.019], [2.451, 5.576, 8.442], [8.099, 9.102, 5.798], [5.55, 3.944, 22.015], [4.08, 7.444, 23.402], [2.785, 2.197, 23.777], [6.82, 5.811, 19.969], [5.227, 9.194, 23.828], [8.239, 3.572, 15.458], [2.651, 8.286, 15.347], [8.08, 3.945, 21.825], [6.577, 2.314, 17.564], [6.667, 5.694, 22.306], [1.416, 2.197, 22.302], [6.633, 2.531, 20.086], [5.465, 7.268, 17.357], [1.871, 9.23, 20.27], [1.417, 9.196, 22.3], [0.859, 4.689, 13.898], [10.478, 2.194, 23.829], [6.533, 0.886, 18.988], [10.179, 5.847, 17.375], [2.786, 9.199, 23.775], [2.784, 5.7, 23.776], [4.08, 0.444, 23.405], [2.96, 3.435, 19.723], [4.027, 1.64, 19.549], [9.031, 5.997, 19.052], [5.685, 10.191, 17.453], [2.437, 5.507, 15.013], [5.403, 4.434, 16.556], [9.664, 9.232, 18.384], [2.83, 7.446, 21.818], [2.514, 6.954, 17.583], [5.225, 5.693, 23.827], [1.769, 5.456, 20.142], [8.035, 5.697, 23.781], [10.158, 2.102, 17.356], [9.936, 1.894, 19.314], [0.3, 3.946, 22.016], [5.973, 9.54, 20.042], [0.301, 7.446, 22.015], [10.479, 9.196, 23.828], [9.331, 7.445, 23.408], [4.022, 8.15, 19.292], [1.256, 2.309, 20.156], [9.576, 3.965, 16.811], [9.97, 8.854, 16.53], [3.909, 8.539, 16.987], [4.079, 3.943, 23.406], [8.08, 0.446, 21.823], [0.053, 7.588, 19.195], [8.036, 2.197, 23.782], [8.082, 7.444, 21.823], [6.286, 4.068, 18.541], [9.404, 3.883, 19.068], [6.668, 2.196, 22.307], [8.451, 0.406, 18.968], [0.529, 3.589, 15.469], [4.402, 4.666, 19.004], [2.83, 0.446, 21.819], [5.552, 0.446, 22.015], [9.333, 0.444, 23.406], [0.302, 0.446, 22.011], [1.415, 5.697, 22.302], [6.08, 7.595, 19.237], [5.227, 2.194, 23.832], [6.668, 9.195, 22.305], [3.606, 10.189, 19.896], [5.554, 7.444, 22.014], [9.33, 3.945, 23.409], [8.036, 9.198, 23.78], [2.091, 7.304, 19.582], [2.828, 3.946, 21.821], [10.477, 5.696, 23.83], [4.921, 9.33, 15.254], [2.396, 3.334, 17.784], [10.242, 6.154, 14.542], [3.42, 4.971, 16.924], [3.202, 10.436, 14.17], [0.777, 7.218, 16.068], [6.22, 2.902, 15.258], [4.505, 1.336, 15.562], [5.289, 6.584, 13.378], [3.026, 10.108, 17.915], [3.309, 7.061, 13.656], [1.808, 1.292, 17.166], [9.617, 1.137, 14.736], [3.768, 1.625, 9.974], [7.767, 5.19, 17.659], [0.468, 0.218, 18.636], [8.014, 7.872, 18.663], [7.251, 6.407, 15.403], [1.572, 0.657, 15.244]]}, "structure_after_r2SCAN": {"cell_angstrom": [10.5, 10.5, 29.0], "elements": "O O O O O O O O O Si O O Si Si O Si Si Si O O O O O O O Si O O O O O Si O O O O O O O O O O Si Si Si O Si O O O Si O O O Si Si O O Si Si Si O Si O Si Si O O Si O Si Si O Hf O O O O O O O Hf Hf O O O Hf Hf O Hf O O O Hf Hf O Hf O O O Hf O O O O O O Hf O O O O Hf O O Hf O Hf Hf O O O O Hf O Hf O O O O O Hf O Hf Hf O Hf Hf O Hf O Hf O O O O O Lu Lu Lu Lu O O O Lu Lu Ba O O O O Ba O", "tags": "1001000100101011101011011101100011011110001100100000001011101111101100002221211212211121211222111111121212112122211111221221121112222212212221221111111111111111111", "positions_angstrom": [[7.145, 0.396, 15.034], [7.977, 2.748, 6.795], [0.426, 9.484, 7.377], [2.989, 8.736, 12.403], [2.584, 2.646, 5.668], [4.185, 0.449, 6.129], [9.515, 9.741, 5.191], [1.566, 5.527, 9.772], [2.039, 4.202, 7.694], [7.746, 1.691, 7.991], [10.357, 0.154, 11.911], [6.371, 1.012, 7.534], [2.282, 1.123, 9.465], [0.568, 9.525, 5.751], [6.24, 3.9, 13.378], [5.464, 5.638, 9.492], [1.178, 6.214, 11.153], [9.56, 9.828, 8.165], [5.202, 9.881, 10.537], [1.297, 8.131, 5.254], [8.477, 6.314, 9.974], [2.084, 10.148, 10.126], [8.597, 4.931, 5.554], [8.998, 8.175, 11.872], [7.549, 2.236, 9.461], [5.785, -0.134, 15.679], [0.085, 3.268, 6.166], [7.663, 5.914, 12.43], [5.434, 5.143, 11.048], [8.351, 9.051, 7.41], [9.152, 0.88, 7.995], [5.559, 10.349, 6.787], [3.874, 0.85, 12.437], [10.215, 5.766, 11.715], [2.138, 6.81, 7.429], [0.974, 1.897, 10.147], [9.78, 9.318, 9.654], [8.96, 2.257, 11.526], [2.152, 5.71, 12.335], [9.245, 4.48, 8.137], [2.243, 1.184, 7.82], [7.773, 6.522, 7.505], [8.808, 6.574, 11.52], [2.466, 8.774, 10.862], [9.147, 3.828, 6.629], [1.614, 5.299, 5.371], [4.722, 0.876, 11.109], [8.038, 7.598, 5.168], [1.598, 0.23, 5.418], [6.657, 4.666, 8.764], [1.607, 3.85, 6.175], [4.051, 5.562, 8.687], [10.165, 6.702, 6.534], [6.602, 9.758, 5.647], [7.615, 1.552, 10.91], [1.216, 6.734, 6.094], [0.675, 2.73, 12.682], [3.516, 8.065, 9.842], [4.998, 8.649, 9.474], [2.69, 1.112, 6.25], [6.125, 5.236, 12.532], [1.153, 7.81, 10.922], [9.302, 9.612, 11.151], [5.866, 7.255, 9.552], [0.067, 1.821, 11.516], [8.066, 5.465, 8.685], [6.11, 1.697, 11.456], [7.927, -0.047, 11.016], [8.619, 6.443, 6.132], [5.19, 9.317, 8.019], [2.451, 5.576, 8.442], [8.099, 9.102, 5.798], [5.698, 3.667, 21.828], [4.228, 7.168, 23.215], [2.932, 1.921, 23.59], [6.968, 5.524, 19.788], [5.374, 8.917, 23.641], [8.4, 3.215, 15.291], [2.699, 8.131, 15.244], [8.227, 3.669, 21.638], [6.708, 2.022, 17.381], [6.814, 5.417, 22.119], [1.563, 1.92, 22.116], [6.796, 2.248, 19.902], [5.527, 6.95, 17.198], [1.999, 8.971, 20.091], [1.565, 8.919, 22.113], [0.987, 4.5, 13.834], [10.626, 1.917, 23.642], [6.626, 0.613, 18.807], [10.302, 5.582, 17.244], [2.933, 8.922, 23.588], [2.931, 5.424, 23.589], [4.228, 0.167, 23.218], [3.108, 3.187, 19.545], [4.186, 1.379, 19.38], [9.162, 5.73, 18.894], [5.815, 9.874, 17.259], [2.561, 5.34, 14.904], [5.553, 4.134, 16.398], [9.728, 8.972, 18.216], [2.978, 7.169, 21.631], [2.617, 6.721, 17.435], [5.372, 5.417, 23.641], [1.895, 5.192, 19.96], [8.182, 5.42, 23.595], [10.284, 1.844, 17.226], [10.038, 1.611, 19.173], [0.448, 3.67, 21.829], [6.13, 9.246, 19.86], [0.449, 7.17, 21.828], [10.626, 8.919, 23.641], [9.478, 7.169, 23.221], [4.138, 7.906, 19.122], [1.4, 2.039, 19.953], [9.685, 3.692, 16.674], [10.012, 8.605, 16.358], [4.023, 8.309, 16.843], [4.226, 3.667, 23.219], [8.228, 0.169, 21.636], [0.154, 7.348, 19.028], [8.184, 1.921, 23.596], [8.229, 7.168, 21.637], [6.429, 3.785, 18.36], [9.521, 3.61, 18.925], [6.815, 1.919, 22.121], [8.546, 0.134, 18.792], [0.703, 3.403, 15.401], [4.561, 4.418, 18.86], [2.977, 0.17, 21.632], [5.7, 0.169, 21.829], [9.48, 0.168, 23.219], [0.449, 0.169, 21.825], [1.563, 5.421, 22.115], [6.189, 7.302, 19.068], [5.374, 1.918, 23.645], [6.816, 8.919, 22.118], [3.734, 9.923, 19.732], [5.702, 7.168, 21.828], [9.478, 3.668, 23.222], [8.183, 8.922, 23.594], [2.198, 7.048, 19.416], [2.975, 3.669, 21.634], [10.625, 5.419, 23.643], [5.028, 9.026, 15.065], [2.572, 3.122, 17.606], [10.318, 5.925, 14.46], [3.599, 4.774, 16.772], [3.288, 10.269, 14.088], [0.866, 6.993, 15.964], [6.368, 2.619, 15.096], [4.668, 1.04, 15.389], [5.379, 6.353, 13.446], [3.153, 9.882, 17.757], [3.416, 6.925, 13.589], [1.92, 1.078, 17.072], [9.716, 0.864, 14.644], [3.78, 1.587, 9.935], [7.912, 4.888, 17.477], [0.56, -0.068, 18.484], [8.105, 7.568, 18.446], [7.415, 6.276, 15.329], [1.666, 0.458, 15.158]]}, "run_times": ["melt and quench of 2 cells with the learned potential PET-MAD, 64 runs (163 atoms): 1,997 to 6,034 s each on 4 vCPUs (AMD EPYC, Intel Xeon).", "r²SCAN relaxation, 128 runs (163 atoms): 150 to 2,032 s each on 16 vCPUs (AMD EPYC, Intel Xeon).", "HSE06 single point, 4 runs (163 atoms): 460 to 1,134 s each on 16 vCPUs (AMD EPYC, Intel Xeon)."]}